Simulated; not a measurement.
{"material": "amorphous Lu₂Zr₂O₇ on SiGe", "family": "amorphous insulators on silicon, germanium and other cubic channels", "design": {"channel": "SiGe", "host": "Lu", "guest": "Zr", "share": 0.5, "nitrogen": 0}, "what": "band alignment of amorphous Lu₂Zr₂O₇ and SiGe(001), as the mean of 10 stacks", "method": "A stack is periodic, with two abrupt interfaces on SiGe(001), and has no native oxide, interlayer, hydrogen or fixed charge. The insulator has just enough extra anions to take the electrons of the faces' cut bonds. The channel is an unstrained, ordered cell of eight atoms, and not a random alloy. The insulator was melted and quenched between the faces by the learned potential PET-MAD, with every mass set to 25 u, under restraints that keep the channel whole, its back bonds free of anions, the anions apart and the film unpolarised. Then r²SCAN relaxed it for up to about eight steps at one k-point, with the channel's inner planes held, and lined up the two sides by the potentials at their atoms. The insulator's edges are medians over 6 cells of the glass alone, which PET-MAD quenched and r²SCAN relaxed. They are from PBE0 with 1/ε∞ of exact exchange, in one snapshot of PET-MAD's zero-point and 300 K vibrations. The channel's edges are HSE06's at r²SCAN's lattice, with the valence edge raised as spin–orbit coupling raises r²SCAN's. The code is our DFT code, but for the channel's lattice and spin–orbit shift and the glass's ε∞, which are VASP's. The optical permittivity is from r²SCAN in VASP.", "check_against_measurements": {"summary": "This method failed its check, against internal photoemission from one group on 12 channels and photoemission from seven groups on silicon. Between channels, a change in the insulator's conduction edge over the channel's valence edge was 0.68 eV off (root mean square), where 0.5 was allowed and predicting no change gives 0.70. A change of insulator was 0.69 eV off for electrons, against 0.64, and 0.87 for holes, against 0.92. Without silica, both were about twice as far off as predicting no change. Against internal photoemission, the conduction edges of insulators other than silica lay 0.5 eV too low on silicon, on average, and 0.5 eV too high on germanium. Barriers for holes were 0.7 eV too high on average, and Al₂O₃'s and HfO₂'s on silicon 0.9 to 2.3 eV too high. Nine of the alloy channels weren't compared, SiGe among them. The channel's gap, which the barrier for electrons subtracts, is unchecked, as are the density, the permittivity and the bonds.", "properties": {}}, "caveats": ["The potential feels no long-range field, and it sets where the ions near the interface end up, and so the interface's dipole. Melting eight pairs again in r²SCAN moved their mean barriers by up to 0.7 eV, and the standard errors leave that out.", "A stack has a gap if r²SCAN gives it over 0.3 eV at its one k-point. The others are averaged in, and the mean is unsound if they are the majority.", "By our own rule, a cell is partly crystallised if its cations' strongest Bragg peak is over half a perfect crystal's. Glassy ones have 0.15 to 0.4 of it, and some lie between.", "The hybrid's gaps of these glasses can miss those of real films by about 2 eV either way. Silica's is 9.9 eV against a measured 8.9 (Afanas'ev and Stesmans, 2000)."], "percent_of_stacks_with_a_gap": 100.0, "channel_gap_ev": 0.881, "values": {"electron_barrier_ev": 2.185, "hole_barrier_ev": 2.782, "insulator_gap_ev": 5.848, "density_g_cm3": 7.23, "optical_permittivity": 4.061}, "standard_errors_of_sampling": {"electron_barrier_ev": 0.089, "hole_barrier_ev": 0.093, "insulator_gap_ev": 0.085, "density_g_cm3": 0.06, "optical_permittivity": 0.035}, "standard_deviation_between_stacks_ev": 0.19, "with_the_glass_edges_from": {"r2scan": {"electron_barrier_ev": 1.573, "hole_barrier_ev": 1.766}, "hse06": {"electron_barrier_ev": 1.927, "hole_barrier_ev": 2.602}, "dielectric_dependent_pbe0_at_rest": {"electron_barrier_ev": 2.29, "hole_barrier_ev": 2.959}}, "partly_crystallised_but_counted_with_the_rest": {"stacks": "4 of 10", "cells_of_the_glass": "1 of 6"}, "definitions": "The barrier for holes is the channel's valence edge less the insulator's, and that for electrons is the insulator's conduction edge less the channel's. By our own rule, the glass's valence edge passes over one filled level for every 20 anions, which in oxides usually puts it 0.2 to 0.7 eV under the highest, and with nitrogen can put it further. Its conduction edge passes over up to as many empty levels that are spread over fewer than ten atoms.", "run_times": ["r²SCAN and HSE06 on the channel's crystal in our DFT code (8 atoms): 40 s on 16 vCPUs (AMD EPYC).", "melt, quench and vibrations of the glass with PET-MAD, 6 runs (99 atoms): 1,345 to 3,132 s each on 4 vCPUs (AMD EPYC, Intel Xeon).", "r²SCAN relaxation of the glass in our DFT code, 6 runs (99 atoms): 239 to 642 s each on 16 vCPUs (AMD EPYC, Intel Xeon).", "levels of the glass in our DFT code, once with HSE06 and twice with dielectric-dependent PBE0, 6 runs (99 atoms): 578 to 1,385 s each on 16 vCPUs (AMD EPYC, Intel Xeon).", "melt and quench of the insulator on the channel with PET-MAD, 10 runs (214 atoms): 534 to 3,500 s each on 16 vCPUs (AMD EPYC, Intel Xeon).", "r²SCAN relaxation of the stack in our DFT code, 10 runs (214 atoms): 183 to 597 s each on 16 vCPUs (AMD EPYC, Intel Xeon)."]}